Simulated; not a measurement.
{"formula": "NbVB", "space_group": "I4/mmm", "property": "plasma frequency and Fermi velocity", "method": {"name": "r²SCAN", "program": "The DFT code and BoltzTraP2 26.3.1", "known_error": "In our tests on 28 metals, its plasma frequencies missed the measured ones by 13% in the median and were mostly too high, most of all in the magnets Fe and FeSn, at 1.7 and 2.6 times the measured."}, "notes": ["BoltzTraP2 interpolated the bands from 638 irreducible k-points. The sums over the Fermi surface are at 300 K, without spin–orbit coupling. The plasma frequency is Drude's, unscreened. All electrons are taken to have one mean free path λ, which isn't calculated. Correlations that make electrons heavier are left out."], "structure": {"cell": {"a": 3.319, "c": 13.124}, "sites": [["Nb", "4e", 0, 0, 0.1794], ["V", "4c", 0, 0.5, 0], ["B", "4e", 0, 0, 0.3708]], "relaxed_in": "r²SCAN", "starting_structure": "a calculated one from the Alexandria database"}, "values": {"plasma_frequency_eV": 4.78, "rms_fermi_velocity_1e5_m_per_s": 4.82, "resistivity_times_mean_free_path_1e-16_ohm_m2": 11.3, "lowest_plasma_frequency_eV": 3.63, "highest_plasma_frequency_eV": 5.26, "resistivity_times_mean_free_path_along_best_axis_1e-16_ohm_m2": 9.63, "resistivity_times_mean_free_path_along_worst_axis_1e-16_ohm_m2": 17.5}, "ground_state": {"method": "r²SCAN", "program": "dft", "energy_above_hull_meV_per_atom": 36, "magnetic_order": "none"}, "notes_on_the_results": {"notes": ["The plasma frequency is 5.26 eV in the ab plane and 3.63 along c, with a root mean square of 4.78. On their own k-mesh, these sums have 0.45 states per eV and atom at the Fermi level.", "The resistivity times λ is 9.63 × 10⁻¹⁶ Ω m² in the ab plane and 17.5 along c, with a harmonic mean of 11.3."]}, "run_times": {"this_property": ["r²SCAN single point with band energies, 4 runs (6 atoms, 576 k-points): from 8 s (bands at 108 k-points) to 15 s (bands at 320 k-points) on 4 vCPUs (AMD EPYC), summing to 48 s.", "r²SCAN single point with band energies (6 atoms, 576 k-points, bands at 638 k-points): 7 s on 16 vCPUs (AMD EPYC).", "BoltzTraP2, band interpolation and Boltzmann transport, 3 runs (6 atoms, 4 bands): from 6 s (108 irreducible k-points) to 9 s (638 irreducible k-points) on 4 vCPUs (AMD EPYC), summing to 22 s.", "Together these used 6.5 vCPU-minutes."]}}